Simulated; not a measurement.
{"formula": "NiMn2Te4", "space_group": "C2/m", "property": "band gap", "method": {"name": "HSE06, without phonons or spin–orbit coupling", "program": "dft", "known_error": "In our tests HSE06 left no gap in two magnets that are measured to have one of about 1 eV or more."}, "notes": ["The calculation keeps the crystal's symmetry, so it could miss a gap that needs orbitals or charges to order, or atoms to pair.", "The remaining notes are on the crystal's structure and ground state.", "r²SCAN can give a metal moments that are too large, or that the real one lacks, and can choose the wrong order."], "caution": "The crystal's structure or ground state is in some doubt; see the notes after the results.", "values": {"band_gap_eV": 0.0}, "structure": {"cell": {"a": 13.659, "b": 4.008, "c": 6.949, "beta": 119.26}, "sites": [["Ni", "2a", 0, 0, 0], ["Mn", "4i", 0.2565, 0, 0.2731], ["Te", "4i", 0.1123, 0, 0.4481], ["Te", "4i", 0.3739, 0, 0.0321]], "relaxed_in": "r²SCAN", "starting_structure": "a calculated one from the Alexandria database"}, "ground_state": {"method": "r²SCAN", "program": "dft", "energy_above_hull_meV_per_atom": 85, "band_gap_eV": 0.0, "band_gap_with_spin_orbit_eV": 0.0, "magnetic_order": "ferrimagnetic"}, "notes_on_the_results": {"notes": ["Neither spin has a gap at the Fermi level in HSE06.", "The remaining notes are on the crystal's structure and ground state.", "Another structure of this formula, one from Alexandria in space group Fd-3m, lies 17 meV per atom below the crystal."]}, "run_times": {"this_property": ["HSE06 single point with band energies, 2 runs (7 atoms, 108 k-points, bands at 11 k-points, spin-polarised): 45 to 48 s each on 16 vCPUs (AMD EPYC).", "PBEsol+U single point, 2 runs (7 atoms, 16 k-points, spin-polarised): 5 to 6 s each on 4 vCPUs (AMD EPYC).", "PBEsol+U search for the lowest filling of the orbitals (7 atoms, 16 k-points, spin-polarised, light settings): 15 s on 4 vCPUs (Intel Xeon).", "Together these used 27 vCPU-minutes."]}}